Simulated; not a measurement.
{"material": "amorphous SiO₂/largely crystalline HfO₂ with an oxide layer of 50% Be and 50% P, at 3.6×10¹⁴ cations/cm²", "family": "thinner and thicker dipole layers between amorphous silica and largely crystalline hafnia", "design": {"dopant": "P", "codopant": "Be", "share": 50, "cations": 4}, "added_cations_1e14_per_cm2": {"Be": 1.81, "P": 1.81}, "method": "Learned potentials made this structure. NEP89 quenched the two films, and PET-MAD relaxed them, and then, with every mass set to 25 u, melted the middle of the stack at 5000 K, held it at 3200 K for 4.5 ps, cooled it to 1400 K in 9 ps and then to 100 K, and relaxed it. r²SCAN at 500 eV (PAW, Γ point, dipole correction) then relaxed it for up to 12 steps, towards 0.12 eV/Å. Atoms tagged 0 stayed where the potentials put them, and those tagged 2 moved as one body. The undoped stacks' and crystalline oxides' values were calculated beforehand in the DFT code, with the same PAW files. A threshold shift is the vacuum step of a blank, which is the same stack with a layer of HfO₂, less this stack's. In trials with P alone, at eight cations a cell, no chain of bonds joined the silica to the hafnia in 3 of 16 cells. The shift of such a cell is that of two separate faces with the oxide between them, and not of a bonded gate stack. The blank's layer has as many cations as this one. What HSE06 adds to the blank is taken from a blank with eight. No cell was tested for whether bonds still join the silica to the hafnia.", "check_against_measurements": "At this dose the method failed its check. With La, Al and Y, mean shifts from the blank were 0.165 V off, where predicting no shift gives 0.166, though the three came out in the measured order. From the stack with no layer, which wasn't the check's zero, they were 0.05 V off. The measured values were interpolated or scaled from other doses, and the other elements and quantities are unchecked at this one. No measured shift was compared for Be. No measured shift was compared for P.", "limits": "There is no silicon channel, gate metal or fixed charge, and the layer was put at the interface by hand. The potentials have no explicit long-range electrostatics. PET-MAD's energies favour large dipoles more than r²SCAN's do, so it probably exaggerates differences between layers. The slab's free faces can set its gap. The melt's height is fixed by an assumed volume for each oxide, which the added thickness mostly repeats.", "note": "This is one small glass. Its step scatters from glass to glass by 0.6 to 1.2 V, depending on the layer, so only the mean of many is a prediction. A state's shares are as the DFT code divides it among the atoms, and another division would give other shares.", "zero_of_the_shifts": "The blank only adds HfO₂ to HfO₂, which should shift nothing, yet its vacuum step lies 0.21 ± 0.05 V from that of the stack with no layer, for an unknown cause. So the zero of these shifts is unsure by about that much, and those from the blank were mostly more negative than the measured ones. This layer's mean shift is negative from the blank and positive from the stack with no layer, so the calculation doesn't show which way it moves a threshold.", "threshold_shift_of_all_cells_V": {"mean": -0.17, "standard_error": 0.089, "cells": 127, "mean_from_the_stack_with_no_layer": 0.041}, "r2SCAN": {"vacuum_step_hafnia_less_silica_eV": -0.229, "slab_gap_eV": 3.921, "highest_filled_state_shares": {"Si": 0.0, "O": 0.95, "Hf": 0.05, "Be": 0.0, "P": 0.0}, "lowest_empty_state_shares": {"Si": 0.35, "O": 0.61, "Hf": 0.01, "Be": 0.0, "P": 0.03}, "threshold_shift_V": -1.031, "largest_force_left_eV_per_angstrom": 0.105, "dopants": {"Be": {"effective_coordination_number": 2.84, "oxygen_bond_angstrom": 1.562, "share_of_its_oxygens_on_Si": 0.4, "share_of_its_oxygens_on_Hf": 0.4}, "P": {"effective_coordination_number": 3.78, "oxygen_bond_angstrom": 1.53, "share_of_its_oxygens_on_Si": 0.43, "share_of_its_oxygens_on_Hf": 0.29}}, "Si_O_Si_bridges": 43, "oxygens_on_one_Si": 10, "O_O_bonds": 0}, "structure_from_the_learned_potentials": {"cell_angstrom": [10.5, 10.5, 28.0], "elements": "Si O Si O O O O O O Si O O O O Si Si O Si O Si O O O O Si O Si Si O O Si O O Si Si Si O O O Si O Si O O O Si Si Si Si O O O O O O O O O O O Si Si O O Si O O Si O O O O O O O Hf Hf O O Hf O O O Hf O O Hf O Hf O O Hf O Hf O O Hf Hf O O Hf O O Hf O O O O Hf Hf Hf O O O O O Hf O Hf O O O O O O O O Hf Hf O O O Hf Hf Hf O O O O O O Hf Hf O O Be P P O O O O O Be O", "tags": "00010100001101010001111001111001111101100101001000011001000111011110001111212111112121212121211111221211212122221112212222211211122122121222122211111111111", "positions_angstrom": [[9.522, 5.212, 6.535], [1.116, 10.161, 7.745], [8.882, 2.516, 6.528], [2.363, 9.438, 11.408], [2.77, 6.05, 5.702], [0.598, 6.11, 14.505], [8.828, 3.955, 5.751], [6.67, 3.954, 9.101], [2.35, 8.626, 5.82], [1.227, 9.735, 6.155], [0.059, 0.853, 13.874], [6.288, 6.741, 11.719], [7.623, 1.512, 6.261], [4.39, 8.626, 9.889], [9.323, 7.994, 6.474], [3.026, 4.509, 9.342], [2.025, 3.406, 5.44], [4.542, 7.228, 8.985], [2.175, 1.933, 7.49], [3.57, 9.925, 10.479], [0.344, 3.347, 14.796], [0.738, 1.833, 9.682], [4.11, 0.838, 11.313], [5.944, 7.46, 8.166], [6.15, 8.318, 6.786], [5.074, 8.987, 12.309], [7.913, 7.22, 11.909], [9.912, 8.034, 9.631], [3.006, 0.274, 9.249], [8.635, 5.38, 7.902], [1.447, 2.0, 6.033], [6.86, 9.91, 10.573], [7.977, 1.608, 10.219], [6.538, 9.697, 12.169], [10.247, 7.247, 13.751], [0.301, 3.265, 10.485], [1.71, 0.561, 5.312], [3.694, 3.078, 10.001], [4.757, 6.866, 13.9], [3.375, 7.465, 6.27], [9.518, 6.581, 5.692], [10.146, 2.471, 13.63], [7.717, 8.217, 6.367], [4.1, 5.756, 9.639], [3.365, 7.484, 7.896], [2.111, 4.739, 6.416], [1.868, 7.884, 11.482], [8.258, 4.146, 8.877], [6.875, 0.624, 7.427], [3.033, 4.495, 7.711], [9.944, 7.774, 7.98], [6.588, 0.534, 13.009], [0.167, 2.914, 12.086], [5.924, 9.937, 6.879], [8.842, 2.826, 8.126], [9.559, 9.614, 10.101], [4.935, 7.755, 5.815], [0.576, 4.932, 6.914], [10.242, 9.147, 5.786], [0.937, 7.63, 10.123], [8.209, 10.496, 9.871], [6.626, 2.366, 9.667], [5.98, 1.523, 8.419], [8.689, 7.239, 10.434], [4.839, 7.346, 12.385], [9.381, 4.055, 10.114], [7.722, 8.693, 12.59], [1.67, 0.915, 8.643], [10.326, 1.927, 6.156], [8.086, 10.448, 8.272], [1.546, 4.347, 10.054], [3.304, 7.074, 11.759], [6.512, 9.451, 18.064], [4.965, 3.575, 18.304], [1.445, 4.705, 22.683], [10.249, 2.413, 18.483], [8.45, 6.15, 21.153], [8.321, 0.999, 19.04], [8.842, 8.463, 17.76], [10.191, 7.025, 18.399], [3.277, 1.2, 17.075], [1.54, 1.152, 19.071], [6.693, 2.314, 20.677], [1.24, 4.836, 15.82], [1.438, 2.261, 22.62], [0.824, 7.752, 12.639], [3.193, 3.557, 22.259], [1.602, 10.053, 15.512], [6.695, 3.564, 22.264], [1.485, 6.148, 19.112], [4.948, 9.956, 22.68], [3.245, 2.567, 18.536], [10.192, 7.557, 20.662], [1.66, 10.272, 17.403], [8.517, 3.364, 18.178], [6.141, 7.021, 16.631], [7.068, 1.483, 14.634], [4.973, 0.016, 17.209], [6.698, 10.284, 20.866], [8.45, 9.962, 22.678], [6.692, 2.585, 18.573], [3.198, 5.028, 20.868], [1.454, 3.412, 17.747], [4.585, 7.623, 15.697], [10.194, 10.283, 20.856], [2.754, 1.479, 14.066], [3.192, 2.307, 20.672], [10.237, 0.755, 17.302], [4.948, 0.898, 21.158], [10.198, 8.811, 22.246], [1.445, 0.895, 21.145], [10.186, 2.311, 20.666], [10.45, 5.697, 17.015], [3.06, 6.513, 16.594], [8.359, 6.296, 19.054], [8.446, 2.269, 22.629], [4.948, 6.146, 21.156], [8.374, 0.101, 15.318], [3.199, 8.809, 22.25], [6.708, 7.562, 20.671], [3.201, 7.555, 20.667], [3.2, 10.28, 20.859], [4.942, 4.708, 22.688], [1.174, 8.497, 18.174], [5.0, 1.132, 19.048], [1.447, 7.514, 22.615], [5.11, 2.364, 14.559], [3.019, 7.275, 18.476], [8.335, 10.316, 17.381], [8.457, 7.518, 22.628], [6.697, 5.035, 20.874], [3.806, 3.077, 12.508], [8.446, 0.902, 21.151], [1.447, 6.142, 21.149], [6.788, 7.46, 18.446], [4.94, 2.264, 22.633], [3.617, 9.07, 17.672], [4.953, 7.515, 22.626], [8.447, 4.712, 22.684], [10.196, 5.029, 20.864], [4.937, 6.675, 19.028], [6.703, 8.812, 22.256], [10.193, 3.558, 22.255], [1.448, 9.956, 22.67], [5.801, 2.558, 11.074], [1.531, 0.595, 14.454], [3.667, 2.67, 14.18], [4.286, 2.362, 11.242], [5.11, 9.553, 15.486], [6.659, 1.387, 16.807], [8.948, 6.525, 12.951], [3.096, 3.876, 14.858], [8.518, 2.535, 13.837], [9.664, 10.063, 14.534], [9.811, 8.565, 14.525]]}, "structure_after_r2SCAN": {"cell_angstrom": [10.5, 10.5, 28.0], "elements": "Si O Si O O O O O O Si O O O O Si Si O Si O Si O O O O Si O Si Si O O Si O O Si Si Si O O O Si O Si O O O Si Si Si Si O O O O O O O O O O O Si Si O O Si O O Si O O O O O O O Hf Hf O O Hf O O O Hf O O Hf O Hf O O Hf O Hf O O Hf Hf O O Hf O O Hf O O O O Hf Hf Hf O O O O O Hf O Hf O O O O O O O O Hf Hf O O O Hf Hf Hf O O O O O O Hf Hf O O Be P P O O O O O Be O", "tags": "00010100001101010001111001111001111101100101001000011001000111011110001111212111112121212121211111221211212122221112212222211211122122121222122211111111111", "positions_angstrom": [[9.522, 5.212, 6.535], [1.116, 10.161, 7.745], [8.882, 2.516, 6.528], [2.396, 9.399, 11.441], [2.77, 6.05, 5.702], [0.656, 5.92, 14.373], [8.828, 3.955, 5.751], [6.67, 3.954, 9.101], [2.35, 8.626, 5.82], [1.227, 9.735, 6.155], [0.09, 0.693, 13.709], [6.337, 6.647, 11.613], [7.623, 1.512, 6.261], [4.399, 8.635, 9.86], [9.323, 7.994, 6.474], [3.044, 4.489, 9.337], [2.025, 3.406, 5.44], [4.542, 7.228, 8.985], [2.175, 1.933, 7.49], [3.568, 9.906, 10.48], [0.426, 3.138, 14.718], [0.721, 1.828, 9.644], [4.181, 0.796, 11.264], [5.944, 7.46, 8.166], [6.15, 8.318, 6.786], [5.129, 8.85, 12.285], [7.957, 7.114, 11.848], [9.952, 8.033, 9.621], [2.979, 0.259, 9.268], [8.635, 5.38, 7.902], [1.447, 2.0, 6.033], [6.889, 9.817, 10.528], [7.976, 1.575, 10.226], [6.579, 9.57, 12.124], [10.283, 7.068, 13.675], [0.31, 3.252, 10.462], [1.71, 0.561, 5.312], [3.714, 3.039, 9.956], [4.76, 6.604, 13.752], [3.375, 7.465, 6.27], [9.518, 6.581, 5.692], [10.194, 2.325, 13.55], [7.717, 8.217, 6.367], [4.13, 5.732, 9.607], [3.365, 7.484, 7.896], [2.111, 4.739, 6.416], [1.901, 7.838, 11.439], [8.258, 4.146, 8.877], [6.875, 0.624, 7.427], [3.033, 4.495, 7.711], [9.944, 7.774, 7.98], [6.631, 0.436, 12.906], [0.2, 2.844, 12.032], [5.924, 9.937, 6.879], [8.842, 2.826, 8.126], [9.588, 9.606, 10.089], [4.935, 7.755, 5.815], [0.576, 4.932, 6.914], [10.242, 9.147, 5.786], [0.995, 7.657, 10.054], [8.222, 10.466, 9.87], [6.643, 2.355, 9.667], [5.98, 1.523, 8.419], [8.751, 7.196, 10.389], [4.879, 7.218, 12.3], [9.391, 4.05, 10.102], [7.773, 8.579, 12.539], [1.67, 0.915, 8.643], [10.326, 1.927, 6.156], [8.086, 10.448, 8.272], [1.566, 4.327, 10.043], [3.331, 7.023, 11.662], [6.491, 9.131, 17.836], [4.945, 3.248, 18.078], [1.416, 4.376, 22.46], [10.227, 2.098, 18.27], [8.421, 5.821, 20.93], [8.309, 0.667, 18.817], [8.828, 8.174, 17.55], [10.158, 6.753, 18.211], [3.26, 0.876, 16.858], [1.524, 0.822, 18.842], [6.664, 1.985, 20.454], [1.304, 4.668, 15.736], [1.409, 1.932, 22.398], [0.831, 7.62, 12.551], [3.165, 3.228, 22.037], [1.61, 9.805, 15.263], [6.666, 3.235, 22.041], [1.456, 5.842, 18.891], [4.919, 9.626, 22.457], [3.227, 2.239, 18.33], [10.163, 7.228, 20.439], [1.631, 9.974, 17.164], [8.486, 3.022, 17.941], [6.131, 6.682, 16.424], [7.124, 1.362, 14.528], [4.955, -0.305, 16.98], [6.669, 9.955, 20.644], [8.422, 9.633, 22.455], [6.664, 2.266, 18.374], [3.169, 4.699, 20.645], [1.444, 3.12, 17.596], [4.557, 7.322, 15.567], [10.165, 9.954, 20.633], [2.792, 1.299, 13.914], [3.164, 1.978, 20.449], [10.228, 0.441, 17.077], [4.919, 0.57, 20.935], [10.169, 8.482, 22.023], [1.417, 0.566, 20.922], [10.158, 1.982, 20.443], [10.385, 5.425, 16.832], [2.98, 6.158, 16.408], [8.331, 5.988, 18.834], [8.417, 1.94, 22.406], [4.919, 5.817, 20.933], [8.398, -0.076, 15.118], [3.17, 8.48, 22.027], [6.679, 7.233, 20.448], [3.172, 7.226, 20.444], [3.171, 9.951, 20.636], [4.913, 4.378, 22.465], [1.178, 8.207, 17.976], [4.972, 0.802, 18.822], [1.418, 7.185, 22.392], [5.135, 2.176, 14.434], [2.981, 6.973, 18.293], [8.308, 10.009, 17.165], [8.428, 7.189, 22.405], [6.668, 4.706, 20.651], [3.786, 3.013, 12.459], [8.417, 0.574, 20.928], [1.418, 5.812, 20.926], [6.765, 7.145, 18.239], [4.912, 1.935, 22.41], [3.624, 8.7, 17.372], [4.924, 7.186, 22.403], [8.418, 4.383, 22.462], [10.168, 4.7, 20.641], [4.91, 6.366, 18.804], [6.674, 8.483, 22.033], [10.164, 3.229, 22.033], [1.42, 9.626, 22.448], [5.814, 2.561, 11.065], [1.57, 0.402, 14.258], [3.688, 2.491, 14.101], [4.304, 2.327, 11.201], [5.135, 9.213, 15.274], [6.628, 1.08, 16.609], [8.973, 6.371, 12.866], [3.138, 3.666, 14.836], [8.571, 2.417, 13.744], [9.725, 9.895, 14.401], [9.838, 8.382, 14.453]]}, "run_times": ["melt and quench of 2 cells with the learned potential PET-MAD, 64 runs (155 atoms): 3,953 to 5,178 s each on 4 vCPUs (AMD EPYC).", "r²SCAN relaxation, 128 runs (155 atoms): 99 to 904 s each on 16 vCPUs (AMD EPYC, Intel Xeon).", "HSE06 single point, 3 runs (155 atoms): 358 to 512 s each on 16 vCPUs (AMD EPYC)."]}